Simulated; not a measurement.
{"formula": "NaI3O8", "space_group": "P-4", "property": "point defect", "of": {"defect": "interstitial Li"}, "method": {"name": "HSE06 supercell at one k-point, with the atoms held where r²SCAN left them after a search in PBEsol, and corrected for its size", "program": "VASP 6.6.1, with our DFT code for the band gap and the permittivities, and pydefect 0.10.1 for the correction"}, "notes": ["Charges from +1 to −1 were calculated, in a supercell of 48 atoms whose images lie 10.0 Å apart. There, at one mean-value k-point, away from Γ, VASP relaxed seven defect structures with PBEsol, and then, with r²SCAN, the best at each charge that the defect held. A relaxation stops, often at its first step in the second functional, once it is predicted to gain under 4 meV more in the first or 8 meV in the second, and that gain is counted. One that runs out of steps may have up to 50 meV left. The size correction (after Kumagai and Oba) uses a static permittivity of 7.1 to 17.6 by axis.", "A charge more negative than 0 would be unusual for this defect, and isn't counted.", "Only its likeliest places were calculated, so a lower one may have been missed. Only the nearest neighbours are listed, so longer bonds may be left out.", "The remaining notes are on the crystal's structure and ground state.", "The gap in r²SCAN is typically 20 to 30% too narrow, by our tests."], "caution": "Some of these results are doubtful; see the notes after them.", "values": {"host_band_gap_eV": 4.65, "stable_charges": [1], "further_charges_may_be_stable": true, "transition_levels": []}, "structure": {"cell": {"a": 8.15, "c": 5.766}, "sites": [["Na", "1a", 0, 0, 0], ["Na", "1c", 0.5, 0.5, 0], ["I", "2g", 0, 0.5, 0.1059], ["I", "4h", 0.23, 0.2482, 0.613], ["O", "4h", 0.0133, 0.2257, 0.6583], ["O", "4h", 0.0891, 0.7343, 0.1412], ["O", "4h", 0.1675, 0.4472, 0.3017], ["O", "4h", 0.2682, 0.4272, 0.7873]], "relaxed_in": "r²SCAN", "starting_structure": "a calculated one from the Materials Project"}, "ground_state": {"method": "r²SCAN", "program": "our DFT code", "energy_above_hull_meV_per_atom": 0, "magnetic_order": "none"}, "notes_on_the_results": {"notes": ["VASP then ran HSE06 on three of the defect's structures and on the perfect cell, with the atoms held. Those are the states that were stable in r²SCAN or might become so, and the hybrid hasn't tested any other charge. The valence-band top is the perfect cell's highest level, moved by r²SCAN's step from its k-point to the true top, and the gap of 4.6 eV is HSE06's by our DFT code. These values leave out spin–orbit coupling, which narrows the ground state's gap by 0.09 eV.", "The study in r²SCAN has these doubts. At a charge of −1, but for the move of the conduction-band bottom to HSE06's, electrons are bound hardly more deeply than in the perfect crystal, if at all, and may lie on the host. So that charge isn't counted. Whether a charge more negative than +1 is stable isn't known, since that turns on an energy that this method can't give. The hybrid ran only on its structures, so a level beside a charge of −1 isn't settled here either.", "As the Fermi level rises through the gap, the defect's charge seems to go from +1 to −1. (+1/−1) isn't settled, and came out 2.92 eV above the valence-band top and 1.73 eV below the conduction-band bottom. It takes more than one electron at once (negative U), and there the charge 0 lies 0.80 eV higher.", "Counting from the valence-band top, the study from r²SCAN's energies, in the same gap, has (+1/−1) at 2.91 eV. Not all of that study's levels are settled.", "At a charge of +1, it has 4 O at 1.97 to 2.17 Å. At a charge of −1, it has 4 O at 1.93 to 2.06 Å, and one O atom has moved 1.2 Å towards it.", "At a charge of −1, HSE06 leaves a force of 0.8 eV/Å, net of any in the perfect cell, on an atom, so that state might gain up to some tenths of an eV by relaxing.", "At a charge of −1 the defect has more electrons than its kind usually holds. The extra electrons may be trapped on the host's atoms beside it, and no run shows whether they would be lower if trapped far away.", "HSE06 often makes so wide a gap too narrow, by a few tenths of an eV or, in the widest, by over 2 eV, so levels may lie further from one edge or both than is given, and one just inside the true gap may be missed."], "on_the_method": {"known_error": "This sort of defect wasn't checked systematically, but donors' levels deeper than 0.1 eV were 0.3 eV from measured ones on average, and anion vacancies' 0.5 eV."}}, "run_times": {"this_property": ["Our DFT code, r²SCAN single point (24 atoms, 24 k-points): 20 s on 4 vCPUs (Intel Xeon).", "Our DFT code, HSE06 single point with band energies (24 atoms, 16 k-points, bands at 2 k-points): 1.9 min on 16 vCPUs (AMD EPYC).", "Our DFT code, r²SCAN single point with band energies (24 atoms, 54 k-points, bands at 4 k-points): 25 s on 4 vCPUs (AMD EPYC).", "Our DFT code, r²SCAN DFPT Γ-point phonons, permittivity and Born charges with their ground state (24 atoms, 24 k-points, 96-point k-mesh for the field's response in a reduced basis): 22 min on 16 vCPUs (Intel Xeon).", "pydefect, finite-size charge corrections, 9 runs: 1 to 4 s each on 4 vCPUs, summing to 19 s.", "Its runs, timed or not, include those on the perfect crystal, and the semilocal search for the defect's structures."]}}